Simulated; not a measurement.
{"formula": "Ca2ZnOsO6", "space_group": "P2_1/c", "property": "relaxed structure and formation energy", "method": {"name": "r²SCAN", "program": "dft", "known_error": "On oxides and halides in our tests, it missed measured formation enthalpies by 0.07 eV per atom and volumes by 1% on average. Its competing phases and elements may have used any of our builds. Put on one zero, their energies agreed within 0.13 meV per atom in nine of ten, but about one magnetic run in fifty ended in another state."}, "notes": ["A learned potential took the relaxation's first steps, and DFT finished it. No distortion of lower symmetry was looked for, except any that an order of spins or orbitals brings, so the crystal may be unstable against one.", "The hull is built from a list of measured and predicted phases of these elements, in the same method. Most of those were relaxed by a learned potential and then loosely by DFT, which in a few left the potential's cell as it was.", "In our tests the cohesive energies of 22 transition metals missed by 0.4 eV per atom on average, and a compound carries its elements' errors in proportion.", "The states at the Fermi level are averaged over about 0.1 eV.", "A label such as O1 counts that element's sites, in the structure's order.", "The formation energy is relative to fcc Ca, hcp Zn, hcp Os and O₂ molecules.", "Our list of phases has no other structure of this formula, so none was compared.", "Without a U, r²SCAN can turn an insulating oxide or halide with moments into a metal.", "The magnetic orders were compared without spin–orbit coupling, which is strong on Os, and can change which is lowest.", "r²SCAN can give a metal moments that are too large, or that the real one lacks, and can choose the wrong order."], "structure": {"cell": {"a": 5.389, "b": 5.583, "c": 9.325, "beta": 124.73}, "sites": [["Ca", "4e", 0.2315, 0.059, 0.747], ["Zn", "2a", 0, 0, 0], ["Os", "2d", 0.5, 0, 0.5], ["O", "4e", 0.16, 0.1933, 0.4514], ["O", "4e", 0.2652, 0.7158, 0.449], ["O", "4e", 0.3545, 0.0293, 0.2595]], "relaxed_in": "r²SCAN", "before_relaxation": {"source": "a calculated one from the Alexandria database", "space_group": "P2_1/c", "cell": {"a": 5.447, "b": 5.665, "c": 9.46, "beta": 124.87}, "sites": [["Ca", "4e", 0.233, 0.06, 0.7478], ["Zn", "2a", 0, 0, 0], ["Os", "2d", 0.5, 0, 0.5], ["O", "4e", 0.1604, 0.1895, 0.4515], ["O", "4e", 0.2632, 0.7139, 0.4458], ["O", "4e", 0.3584, 0.0331, 0.2597]]}}, "values": {"formation_energy_eV_per_atom": -2.161, "energy_above_hull_meV_per_atom": 0, "cohesive_energy_eV_per_atom": 5.24, "band_gap_eV": 0.0, "states_at_fermi_level_per_eV_per_atom": 0.3, "unenhanced_sommerfeld_coefficient_mJ_per_K2_per_mol_of_atoms": 0.71, "density_g_per_cm3": 6.22, "volume_Å3_per_atom": 11.53, "magnetic_order": "ferromagnetic", "kind_of_order_is_decided_in_this_method": true, "net_moment_μB_per_formula_unit": 2.0, "formation_energy_with_spin_orbit_eV_per_atom": -2.166, "band_gap_with_spin_orbit_eV": 0.0, "states_at_fermi_level_with_spin_orbit_per_eV_per_atom": null, "dimensions_of_bonding": 3, "is_polar": false, "nearest_neighbours_Å": {"Os–O": 1.91, "Zn–O": 2.06, "Ca–O": 2.32}, "neighbours": {"Ca": "8 O at 2.32 to 2.72 Å [1 more O at 3.16 Å]", "Zn": "6 O (2 at 2.06, 2 at 2.08 and 2 at 2.12 Å) [ZnO₆ octahedron]", "Os": "6 O (2 at 1.91, 2 at 1.92 and 2 at 1.94 Å) [OsO₆ octahedron]", "O1": "1 Os at 1.94 Å, 1 Zn at 2.08 Å and 3 Ca (1 at 2.33, 1 at 2.56 and 1 at 2.66 Å)", "O2": "1 Os at 1.91 Å, 1 Zn at 2.12 Å and 3 Ca (1 at 2.36, 1 at 2.55 and 1 at 2.72 Å)", "O3": "1 Os at 1.92 Å, 1 Zn at 2.06 Å (Os–O–Zn 149°) and 2 Ca at 2.32 and 2.38 Å"}, "shortest_distances_of_other_pairs_Å": {"Ca–Zn": 3.11, "Ca–Os": 3.14, "Ca–Ca": 3.77, "Zn–Os": 3.83}, "lowest_mixture_of_other_formulas": [{"formula": "Ca3OsO6", "space_group": "P2_1/c", "share_of_atoms": 0.5, "formation_energy_eV_per_atom": -2.506, "structure_is_by_analogy": true}, {"formula": "CaOsO4", "space_group": "P2_1/c", "share_of_atoms": 0.3, "formation_energy_eV_per_atom": -1.901, "structure_is_by_analogy": true}, {"formula": "ZnO", "space_group": "P6_3mc", "share_of_atoms": 0.2, "formation_energy_eV_per_atom": -1.636, "structure_is_from": "the Materials Project"}], "energy_above_that_mixture_meV_per_atom": -10}, "notes_on_the_results": {"notes": ["The values with spin–orbit coupling rest on a further run, with no atom moved and the spins started along c. All the others leave it out. The states vary steeply with energy near the Fermi level, so their average can be far from the density at that level itself.", "Through its 8 O, Ca shares faces with 1 Zn and 1 Os, edges with 4 Ca, 2 Zn and 2 Os, and corners with 6 Ca, 1 Zn and 1 Os. Through its 6 O, Zn shares faces with 2 Ca, edges with 4 Ca, and corners with 2 Ca and 6 Os. Through its 6 O, Os shares faces with 2 Ca, edges with 4 Ca, and corners with 2 Ca and 6 Zn.", "The relaxed crystal is itself among the listed phases, one from Alexandria."]}, "run_times": {"relaxation_and_ground_state": ["The learned potential PET-MAD, first guess at the structure, which DFT may not use (20 atoms): 11 s on 4 vCPUs (AMD EPYC).", "r²SCAN single point, 2 runs (20 atoms): 11 s (120 k-points, light settings) and 22 s (36 k-points, spin-polarised) on 4 vCPUs.", "r²SCAN single point, 20 runs (spin-polarised): from 7 s (20 atoms, 108 k-points, light settings) to 6.0 min (40 atoms, 288 k-points) on 16 vCPUs, summing to 25 min.", "r²SCAN relaxation, 6 runs (spin-polarised): from 48 s (20 atoms, 180 k-points, 7 steps) to 3.9 min (40 atoms, 96 k-points, 8 steps) on 16 vCPUs (Intel Xeon), summing to 16 min.", "r²SCAN single point with band energies, 2 runs (20 atoms, 576 k-points, spin-polarised): 53 s (bands at 21 k-points) and 2.3 min (bands at 272 k-points) on 16 vCPUs (Intel Xeon).", "r²SCAN single point with density of states (20 atoms, 90 k-points, 720-point k-mesh for the density of states, spin-polarised): 32 s on 16 vCPUs (Intel Xeon).", "r²SCAN+SOC single point with density of states (20 atoms, 90 k-points, 720-point k-mesh for the density of states): 3.7 min on 16 vCPUs (Intel Xeon).", "Together these used 13 vCPU-hours."]}}